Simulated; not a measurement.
{"material": "amorphous Sc₀.₆Y₀.₄O₁.₅ on 4H-SiC", "family": "amorphous insulators on GaN and silicon carbide", "design": {"channel": "4H-SiC", "host": "Sc", "guest": "Y", "share": 0.4, "nitrogen": 0}, "what": "one periodic stack of amorphous Sc₀.₆Y₀.₄O₁.₅ and 4H-SiC(0001), with two interfaces", "formula": "Sc24Y16C120H24O72Si120", "method": "Quenched from the melt with the learned potential PET-MAD, and partly relaxed in r²SCAN with the channel's inner planes held. The barriers use this stack's line-up, HSE06 edges for the channel, and dielectric-dependent PBE0 edges for the vibrating glass. The channel is two mirrored halves, whose backs are capped with hydrogen and face each other across a gap.", "check_against_measurements": {"summary": "Barriers for holes were compared with 18 photoemission values from three groups, mostly of simple oxides on GaN. A change of insulator within one group's values was 0.63 eV off, against 1.03 eV for predicting no change, but among the metal oxides alone it was hardly better than predicting no change. Barriers for electrons failed the same check (1.6 eV off, no better than no change), and oxynitrides, the interface's own dipole and the other properties are unchecked.", "properties": {"barrier for holes": {"bar": "missed, with an error in a change of 0.63 eV, where 0.5 was allowed and predicting no change gives 1.03", "least_change_taken_as_resolved": "0.65 eV"}}, "failed": {"barrier for electrons": "an error in a change of 1.63 eV, against a bar of 0.50 and 1.60 for predicting no change"}}, "known_limit": "Against 12 measured cases on GaN and SiC, ten of this method's conduction edges were within about 0.8 eV, as often high as low. MgO's was about 3 eV too low, and that of an oxide of Al and Ti 1.5 eV too high. So a change in the barrier for electrons between insulators was no better than predicting none.", "caveats": ["By our own rule, a cell is partly crystallised if its cations' strongest Bragg peak is over half a perfect crystal's. Glassy ones have 0.15 to 0.4 of it, and some lie between.", "The hybrid's gaps of these glasses can miss those of real films by about 2 eV either way. Silica's is 9.9 eV against a measured 8.9 (Afanas'ev and Stesmans, 2000), and MgO's barriers on GaN are 2.3 eV for holes and 0.1 for electrons, against a measured 1.2 and 2.8 (Supardan and colleagues, 2019)."], "quench_ps": 13.8, "partly_crystallised": false, "strongest_bragg_peak_of_the_cations": 0.427, "barriers_ev": {"electrons": 0.137, "holes": 2.535}, "r2scan_gap_at_one_k_point_ev": 1.879, "largest_force_left_ev_angstrom": 0.081, "structure_from_learned_potential": {"lattice_angstrom": [[9.228, 5.328, 0.0], [-9.228, 5.328, 0.0], [0.0, 0.0, 46.466]], "sites_fractional": [["Si", 0.0019, 0.5026, 0.5894], ["Si", 0.1696, 0.8358, 0.5904], ["Si", 0.0021, 0.0021, 0.5912], ["Si", 0.1714, 0.3346, 0.589], ["Si", 0.3349, 0.6665, 0.5898], ["Si", 0.3366, 0.1714, 0.589], ["Si", 0.504, 0.5029, 0.5901], ["Si", 0.6701, 0.8352, 0.5906], ["Si", 0.4999, 0.0002, 0.5899], ["Si", 0.6698, 0.337, 0.59], ["Si", 0.835, 0.6679, 0.5909], ["Si", 0.835, 0.1655, 0.5895], ["C", 0.1689, 0.6683, 0.5765], ["C", 0.3352, 0.0016, 0.5762], ["C", 0.1672, 0.1673, 0.576], ["C", 0.336, 0.5018, 0.576], ["C", 0.5018, 0.834, 0.5769], ["C", 0.5044, 0.337, 0.576], ["C", 0.6697, 0.6698, 0.5767], ["C", 0.8351, 0.0006, 0.5764], ["C", 0.6681, 0.1674, 0.5769], ["C", 0.8358, 0.5018, 0.5762], ["C", 0.0024, 0.8353, 0.5773], ["C", 0.0016, 0.3341, 0.5767], ["Si", 0.1669, 0.6671, 0.5357], ["Si", 0.3335, 0.0, 0.5357], ["Si", 0.1663, 0.1664, 0.5357], ["Si", 0.3339, 0.5004, 0.5356], ["Si", 0.5003, 0.8333, 0.5359], ["Si", 0.501, 0.3342, 0.5357], ["Si", 0.6673, 0.6674, 0.536], ["Si", 0.8336, 0.9998, 0.5358], ["Si", 0.6666, 0.1667, 0.5359], ["Si", 0.8336, 0.5004, 0.5357], ["Si", 0.0003, 0.8338, 0.5363], ["Si", 0.0, 0.3333, 0.5357], ["C", 0.1667, 0.5, 0.5221], ["C", 0.3333, 0.8333, 0.5221], ["C", 0.1667, 1.0, 0.5221], ["C", 0.3333, 0.3333, 0.5221], ["C", 0.5, 0.6667, 0.5221], ["C", 0.5, 0.1667, 0.5221], ["C", 0.6667, 0.5, 0.5221], ["C", 0.8333, 0.8333, 0.5221], ["C", 0.6667, 1.0, 0.5221], ["C", 0.8333, 0.3333, 0.5221], ["C", 0.0, 0.6667, 0.5221], ["C", 0.0, 0.1667, 0.5221], ["Si", 0.1667, 0.5, 0.4814], ["Si", 0.3333, 0.8333, 0.4814], ["Si", 0.1667, 1.0, 0.4814], ["Si", 0.3333, 0.3333, 0.4814], ["Si", 0.5, 0.6667, 0.4814], ["Si", 0.5, 0.1667, 0.4814], ["Si", 0.6667, 0.5, 0.4814], ["Si", 0.8333, 0.8333, 0.4814], ["Si", 0.6667, 1.0, 0.4814], ["Si", 0.8333, 0.3333, 0.4814], ["Si", 0.0, 0.6667, 0.4814], ["Si", 0.0, 0.1667, 0.4814], ["C", 0.1667, 0.6667, 0.4678], ["C", 0.3333, 0.0, 0.4678], ["C", 0.1667, 0.1667, 0.4678], ["C", 0.3333, 0.5, 0.4678], ["C", 0.5, 0.8333, 0.4678], ["C", 0.5, 0.3333, 0.4678], ["C", 0.6667, 0.6667, 0.4678], ["C", 0.8333, 0.0, 0.4678], ["C", 0.6667, 0.1667, 0.4678], ["C", 0.8333, 0.5, 0.4678], ["C", 0.0, 0.8333, 0.4678], ["C", 0.0, 0.3333, 0.4678], ["Si", 0.1667, 0.6667, 0.4272], ["Si", 0.3333, 0.0, 0.4272], ["Si", 0.1667, 0.1667, 0.4272], ["Si", 0.3333, 0.5, 0.4272], ["Si", 0.5, 0.8333, 0.4272], ["Si", 0.5, 0.3333, 0.4272], ["Si", 0.6667, 0.6667, 0.4272], ["Si", 0.8333, 0.0, 0.4272], ["Si", 0.6667, 0.1667, 0.4272], ["Si", 0.8333, 0.5, 0.4272], ["Si", 0.0, 0.8333, 0.4272], ["Si", 0.0, 0.3333, 0.4272], ["C", 1.0, 0.5, 0.4138], ["C", 0.1667, 0.8333, 0.4138], ["C", 0.0, 0.0, 0.4138], ["C", 0.1667, 0.3333, 0.4138], ["C", 0.3333, 0.6667, 0.4138], ["C", 0.3333, 0.1667, 0.4138], ["C", 0.5, 0.5, 0.4138], ["C", 0.6667, 0.8333, 0.4138], ["C", 0.5, 1.0, 0.4138], ["C", 0.6667, 0.3333, 0.4138], ["C", 0.8333, 0.6667, 0.4138], ["C", 0.8333, 0.1667, 0.4138], ["Si", 1.0, 0.5, 0.373], ["Si", 0.1667, 0.8333, 0.373], ["Si", 0.0, 0.0, 0.373], ["Si", 0.1667, 0.3333, 0.373], ["Si", 0.3333, 0.6667, 0.373], ["Si", 0.3333, 0.1667, 0.373], ["Si", 0.5, 0.5, 0.373], ["Si", 0.6667, 0.8333, 0.373], ["Si", 0.5, 1.0, 0.373], ["Si", 0.6667, 0.3333, 0.373], ["Si", 0.8333, 0.6667, 0.373], ["Si", 0.8333, 0.1667, 0.373], ["C", 0.1667, 0.6667, 0.3594], ["C", 0.3333, 0.0, 0.3594], ["C", 0.1667, 0.1667, 0.3594], ["C", 0.3333, 0.5, 0.3594], ["C", 0.5, 0.8333, 0.3594], ["C", 0.5, 0.3333, 0.3594], ["C", 0.6667, 0.6667, 0.3594], ["C", 0.8333, 0.0, 0.3594], ["C", 0.6667, 0.1667, 0.3594], ["C", 0.8333, 0.5, 0.3594], ["C", 0.0, 0.8333, 0.3594], ["C", 0.0, 0.3333, 0.3594], ["H", 0.1667, 0.6667, 0.3364], ["H", 0.3333, 0.0, 0.3364], ["H", 0.1667, 0.1667, 0.3364], ["H", 0.3333, 0.5, 0.3364], ["H", 0.5, 0.8333, 0.3364], ["H", 0.5, 0.3333, 0.3364], ["H", 0.6667, 0.6667, 0.3364], ["H", 0.8333, 0.0, 0.3364], ["H", 0.6667, 0.1667, 0.3364], ["H", 0.8333, 0.5, 0.3364], ["H", 0.0, 0.8333, 0.3364], ["H", 0.0, 0.3333, 0.3364], ["Si", 0.0011, 0.5023, 0.0012], ["Si", 0.1662, 0.8368, 0.0004], ["Si", 0.9977, 0.0014, 0.9994], ["Si", 0.1679, 0.337, 0.9999], ["Si", 0.3324, 0.6731, 0.9993], ["Si", 0.3311, 0.1672, 0.0008], ["Si", 0.5002, 0.4973, 0.9986], ["Si", 0.6654, 0.8356, 0.9986], ["Si", 0.501, 0.0062, 0.9999], ["Si", 0.6679, 0.3327, 0.0014], ["Si", 0.8321, 0.6652, 0.9992], ["Si", 0.8338, 0.1675, 0.9994], ["C", 0.1662, 0.6697, 0.014], ["C", 0.3326, 0.002, 0.014], ["C", 0.1645, 0.168, 0.0133], ["C", 0.3354, 0.5043, 0.0123], ["C", 0.5003, 0.8369, 0.0128], ["C", 0.4999, 0.3327, 0.0136], ["C", 0.6659, 0.667, 0.0121], ["C", 0.8322, 0.9998, 0.0133], ["C", 0.6684, 0.1682, 0.014], ["C", 0.8333, 0.5013, 0.0138], ["C", 0.9973, 0.8339, 0.0128], ["C", 0.001, 0.3351, 0.0135], ["Si", 0.1669, 0.6673, 0.0543], ["Si", 0.3333, 0.0003, 0.0543], ["Si", 0.1659, 0.1667, 0.0541], ["Si", 0.334, 0.5011, 0.0536], ["Si", 0.5002, 0.8339, 0.0537], ["Si", 0.4999, 0.3332, 0.0542], ["Si", 0.6665, 0.6669, 0.0535], ["Si", 0.833, 0.9997, 0.0539], ["Si", 0.6669, 0.1666, 0.0543], ["Si", 0.8333, 0.5004, 0.0544], ["Si", 0.9992, 0.8334, 0.0539], ["Si", 0.0002, 0.3334, 0.0541], ["C", 0.1667, 0.5, 0.0676], ["C", 0.3333, 0.8333, 0.0676], ["C", 0.1667, 1.0, 0.0676], ["C", 0.3333, 0.3333, 0.0676], ["C", 0.5, 0.6667, 0.0676], ["C", 0.5, 0.1667, 0.0676], ["C", 0.6667, 0.5, 0.0676], ["C", 0.8333, 0.8333, 0.0676], ["C", 0.6667, 1.0, 0.0676], ["C", 0.8333, 0.3333, 0.0676], ["C", 0.0, 0.6667, 0.0676], ["C", 0.0, 0.1667, 0.0676], ["Si", 0.1667, 0.5, 0.1084], ["Si", 0.3333, 0.8333, 0.1084], ["Si", 0.1667, 1.0, 0.1084], ["Si", 0.3333, 0.3333, 0.1084], ["Si", 0.5, 0.6667, 0.1084], ["Si", 0.5, 0.1667, 0.1084], ["Si", 0.6667, 0.5, 0.1084], ["Si", 0.8333, 0.8333, 0.1084], ["Si", 0.6667, 1.0, 0.1084], ["Si", 0.8333, 0.3333, 0.1084], ["Si", 0.0, 0.6667, 0.1084], ["Si", 0.0, 0.1667, 0.1084], ["C", 0.1667, 0.6667, 0.1219], ["C", 0.3333, 0.0, 0.1219], ["C", 0.1667, 0.1667, 0.1219], ["C", 0.3333, 0.5, 0.1219], ["C", 0.5, 0.8333, 0.1219], ["C", 0.5, 0.3333, 0.1219], ["C", 0.6667, 0.6667, 0.1219], ["C", 0.8333, 0.0, 0.1219], ["C", 0.6667, 0.1667, 0.1219], ["C", 0.8333, 0.5, 0.1219], ["C", 0.0, 0.8333, 0.1219], ["C", 0.0, 0.3333, 0.1219], ["Si", 0.1667, 0.6667, 0.1626], ["Si", 0.3333, 0.0, 0.1626], ["Si", 0.1667, 0.1667, 0.1626], ["Si", 0.3333, 0.5, 0.1626], ["Si", 0.5, 0.8333, 0.1626], ["Si", 0.5, 0.3333, 0.1626], ["Si", 0.6667, 0.6667, 0.1626], ["Si", 0.8333, 0.0, 0.1626], ["Si", 0.6667, 0.1667, 0.1626], ["Si", 0.8333, 0.5, 0.1626], ["Si", 0.0, 0.8333, 0.1626], ["Si", 0.0, 0.3333, 0.1626], ["C", 1.0, 0.5, 0.176], ["C", 0.1667, 0.8333, 0.176], ["C", 0.0, 0.0, 0.176], ["C", 0.1667, 0.3333, 0.176], ["C", 0.3333, 0.6667, 0.176], ["C", 0.3333, 0.1667, 0.176], ["C", 0.5, 0.5, 0.176], ["C", 0.6667, 0.8333, 0.176], ["C", 0.5, 1.0, 0.176], ["C", 0.6667, 0.3333, 0.176], ["C", 0.8333, 0.6667, 0.176], ["C", 0.8333, 0.1667, 0.176], ["Si", 1.0, 0.5, 0.2167], ["Si", 0.1667, 0.8333, 0.2167], ["Si", 0.0, 0.0, 0.2167], ["Si", 0.1667, 0.3333, 0.2167], ["Si", 0.3333, 0.6667, 0.2167], ["Si", 0.3333, 0.1667, 0.2167], ["Si", 0.5, 0.5, 0.2167], ["Si", 0.6667, 0.8333, 0.2167], ["Si", 0.5, 1.0, 0.2167], ["Si", 0.6667, 0.3333, 0.2167], ["Si", 0.8333, 0.6667, 0.2167], ["Si", 0.8333, 0.1667, 0.2167], ["C", 0.1667, 0.6667, 0.2303], ["C", 0.3333, 0.0, 0.2303], ["C", 0.1667, 0.1667, 0.2303], ["C", 0.3333, 0.5, 0.2303], ["C", 0.5, 0.8333, 0.2303], ["C", 0.5, 0.3333, 0.2303], ["C", 0.6667, 0.6667, 0.2303], ["C", 0.8333, 0.0, 0.2303], ["C", 0.6667, 0.1667, 0.2303], ["C", 0.8333, 0.5, 0.2303], ["C", 0.0, 0.8333, 0.2303], ["C", 0.0, 0.3333, 0.2303], ["H", 0.1667, 0.6667, 0.2533], ["H", 0.3333, 0.0, 0.2533], ["H", 0.1667, 0.1667, 0.2533], ["H", 0.3333, 0.5, 0.2533], ["H", 0.5, 0.8333, 0.2533], ["H", 0.5, 0.3333, 0.2533], ["H", 0.6667, 0.6667, 0.2533], ["H", 0.8333, 0.0, 0.2533], ["H", 0.6667, 0.1667, 0.2533], ["H", 0.8333, 0.5, 0.2533], ["H", 0.0, 0.8333, 0.2533], ["H", 0.0, 0.3333, 0.2533], ["O", 0.1731, 0.3424, 0.9643], ["O", 0.2579, 0.596, 0.7697], ["Y", 0.9956, 0.8275, 0.9324], ["Sc", 0.8042, 0.516, 0.6551], ["O", 0.5676, 0.9482, 0.8442], ["O", 0.6319, 0.8627, 0.791], ["Y", 0.8462, 0.9317, 0.765], ["Y", 0.5114, 0.9971, 0.7104], ["Sc", 0.9286, 0.2553, 0.887], ["Sc", 0.3526, 0.4532, 0.6533], ["Sc", 0.6119, 0.1012, 0.8725], ["O", 0.0165, 0.1838, 0.9151], ["Y", 0.6251, 0.7714, 0.8347], ["O", 0.8353, 0.8432, 0.6862], ["O", 0.811, 0.8376, 0.9155], ["O", 0.6659, 0.8368, 0.9631], ["O", 0.6756, 0.334, 0.9656], ["O", 0.1312, 0.7065, 0.9134], ["O", 0.1658, 0.8448, 0.9653], ["O", 0.6752, 0.4765, 0.912], ["O", 0.6254, 0.4001, 0.7555], ["Sc", 0.8315, 0.4764, 0.9406], ["O", 0.811, 0.2262, 0.8512], ["O", 0.0882, 0.7764, 0.7367], ["Sc", 0.665, 0.1701, 0.65], ["Sc", 0.211, 0.9812, 0.7553], ["Sc", 0.7608, 0.6013, 0.776], ["O", 0.1735, 0.0133, 0.9155], ["O", 0.9294, 0.1533, 0.7866], ["O", 0.1747, 0.4918, 0.6732], ["O", 0.3345, 0.2947, 0.68], ["O", 0.3368, 0.1779, 0.6233], ["O", 0.507, 0.4841, 0.9636], ["Sc", 0.6588, 0.6835, 0.702], ["Y", 0.9701, 0.8326, 0.8311], ["Sc", 0.7339, 0.303, 0.7661], ["O", 0.5006, 0.5049, 0.6248], ["O", 0.3357, 0.6678, 0.6257], ["O", 0.0397, 0.4596, 0.7304], ["Sc", 0.5001, 0.8173, 0.6523], ["Y", 0.4077, 0.0868, 0.8111], ["Sc", 0.0453, 0.5834, 0.88], ["O", 0.9991, 0.0043, 0.9632], ["O", 0.6728, 0.8462, 0.6263], ["O", 0.6778, 0.5162, 0.6895], ["O", 0.7374, 0.0916, 0.9032], ["O", 0.3157, 0.8981, 0.7816], ["O", 0.8294, 0.6555, 0.6254], ["Y", 0.3017, 0.109, 0.878], ["Y", 0.2861, 0.5666, 0.7168], ["O", 0.5014, 1.0, 0.6258], ["O", 0.9821, 0.1838, 0.6821], ["Sc", 0.4283, 0.796, 0.7735], ["O", 0.6601, 0.9939, 0.674], ["O", 0.5291, 0.5736, 0.8641], ["O", 0.8338, 0.1614, 0.965], ["O", 0.8385, 0.1647, 0.6258], ["Y", 0.1637, 0.5047, 0.9358], ["Y", 0.5036, 0.3139, 0.7119], ["O", 0.7268, 0.7146, 0.7433], ["Sc", 0.7663, 0.0918, 0.817], ["O", 0.7118, 0.6191, 0.8181], ["O", 0.2748, 0.1511, 0.7861], ["O", 0.9457, 0.8221, 0.7853], ["Y", 0.6727, 0.4824, 0.8589], ["Y", 0.1615, 0.2593, 0.7713], ["Sc", 0.1494, 0.1755, 0.702], ["O", 0.1764, 0.3426, 0.6246], ["O", 0.1416, 0.9943, 0.6878], ["O", 0.1423, 0.4549, 0.878], ["Y", 0.6108, 0.6543, 0.9312], ["Y", 0.3406, 0.8795, 0.9355], ["O", 0.2691, 0.3598, 0.731], ["O", 0.384, 0.0901, 0.7308], ["O", 0.496, 0.0194, 0.9653], ["O", 0.0001, 0.5033, 0.9657], ["Sc", 0.9005, 0.2919, 0.7072], ["O", 0.4601, 0.7948, 0.7324], ["O", 0.337, 0.3033, 0.9052], ["O", 0.7233, 0.186, 0.7306], ["O", 0.206, 0.9736, 0.8414], ["O", 0.5191, 0.2359, 0.853], ["O", 0.9208, 0.4213, 0.9077], ["O", 0.6374, 0.1605, 0.7968], ["O", 0.4715, 0.6398, 0.6812], ["Sc", 0.0774, 0.6112, 0.7599], ["O", 0.3257, 0.1734, 0.9654], ["O", 0.6805, 0.339, 0.6254], ["O", 0.4552, 0.0765, 0.9044], ["O", 0.1807, 0.8357, 0.6257], ["Sc", 0.1669, 0.674, 0.6529], ["O", 0.5224, 0.1655, 0.679], ["Y", 0.3068, 0.0332, 0.6556], ["Sc", 0.9973, 0.8014, 0.7002], ["Sc", 0.8164, 0.0203, 0.9349], ["O", 0.9925, 0.0043, 0.6262], ["O", 0.008, 0.5051, 0.6253], ["Sc", 0.8461, 0.9819, 0.6547], ["O", 0.9978, 0.657, 0.675], ["O", 0.8424, 0.9379, 0.8365], ["O", 0.3909, 0.6076, 0.9149], ["O", 0.8404, 0.341, 0.6712], ["O", 0.8346, 0.6535, 0.9631], ["O", 0.915, 0.6369, 0.8603], ["O", 0.889, 0.5075, 0.7798], ["Sc", 0.0149, 0.3387, 0.6478], ["Sc", 0.1666, 0.1763, 0.9382], ["O", 0.0659, 0.0684, 0.7421], ["Y", 0.5005, 0.2729, 0.9345], ["Sc", 0.3404, 0.4729, 0.884], ["O", 0.3183, 0.6842, 0.9641], ["O", 0.3413, 0.836, 0.6755]]}, "structure_after_r2scan": {"lattice_angstrom": [[9.228, 5.328, 0.0], [-9.228, 5.328, 0.0], [0.0, 0.0, 46.466]], "sites_fractional": [["Si", 0.0007, 0.5015, 0.589], ["Si", 0.1685, 0.8338, 0.5897], ["Si", 0.0012, 0.0003, 0.5909], ["Si", 0.1716, 0.3339, 0.5892], ["Si", 0.3342, 0.6649, 0.5895], ["Si", 0.3355, 0.1705, 0.5898], ["Si", 0.5026, 0.5014, 0.5904], ["Si", 0.6694, 0.8338, 0.5902], ["Si", 0.4993, 0.9993, 0.5897], ["Si", 0.6692, 0.3356, 0.5898], ["Si", 0.8339, 0.6665, 0.5906], ["Si", 0.8341, 0.1639, 0.589], ["C", 0.1683, 0.6667, 0.5763], ["C", 0.3346, 0.0014, 0.5764], ["C", 0.1671, 0.1665, 0.5763], ["C", 0.3356, 0.5006, 0.576], ["C", 0.501, 0.8331, 0.5769], ["C", 0.5032, 0.3356, 0.5764], ["C", 0.6683, 0.6679, 0.5767], ["C", 0.8346, 0.9993, 0.5762], ["C", 0.6675, 0.1664, 0.5768], ["C", 0.8349, 0.5007, 0.576], ["C", 0.0015, 0.8339, 0.5771], ["C", 0.0016, 0.3333, 0.5769], ["Si", 0.1668, 0.6666, 0.5356], ["Si", 0.3334, 0.0003, 0.5358], ["Si", 0.1665, 0.1663, 0.5358], ["Si", 0.3339, 0.5001, 0.5356], ["Si", 0.5001, 0.8331, 0.5358], ["Si", 0.5007, 0.334, 0.5359], ["Si", 0.6669, 0.6669, 0.536], ["Si", 0.8335, 0.9995, 0.5357], ["Si", 0.6665, 0.1664, 0.5357], ["Si", 0.8334, 0.5002, 0.5356], ["Si", 0.0001, 0.8335, 0.5361], ["Si", 0.0002, 0.3331, 0.5357], ["C", 0.1667, 0.5, 0.5221], ["C", 0.3333, 0.8333, 0.5221], ["C", 0.1667, 1.0, 0.5221], ["C", 0.3333, 0.3333, 0.5221], ["C", 0.5, 0.6667, 0.5221], ["C", 0.5, 0.1667, 0.5221], ["C", 0.6667, 0.5, 0.5221], ["C", 0.8333, 0.8333, 0.5221], ["C", 0.6667, 1.0, 0.5221], ["C", 0.8333, 0.3333, 0.5221], ["C", 0.0, 0.6667, 0.5221], ["C", 0.0, 0.1667, 0.5221], ["Si", 0.1667, 0.5, 0.4814], ["Si", 0.3333, 0.8333, 0.4814], ["Si", 0.1667, 1.0, 0.4814], ["Si", 0.3333, 0.3333, 0.4814], ["Si", 0.5, 0.6667, 0.4814], ["Si", 0.5, 0.1667, 0.4814], ["Si", 0.6667, 0.5, 0.4814], ["Si", 0.8333, 0.8333, 0.4814], ["Si", 0.6667, 1.0, 0.4814], ["Si", 0.8333, 0.3333, 0.4814], ["Si", 0.0, 0.6667, 0.4814], ["Si", 0.0, 0.1667, 0.4814], ["C", 0.1667, 0.6667, 0.4678], ["C", 0.3333, 0.0, 0.4678], ["C", 0.1667, 0.1667, 0.4678], ["C", 0.3333, 0.5, 0.4678], ["C", 0.5, 0.8333, 0.4678], ["C", 0.5, 0.3333, 0.4678], ["C", 0.6667, 0.6667, 0.4678], ["C", 0.8333, 0.0, 0.4678], ["C", 0.6667, 0.1667, 0.4678], ["C", 0.8333, 0.5, 0.4678], ["C", 0.0, 0.8333, 0.4678], ["C", 0.0, 0.3333, 0.4678], ["Si", 0.1667, 0.6667, 0.4272], ["Si", 0.3333, 0.0, 0.4272], ["Si", 0.1667, 0.1667, 0.4272], ["Si", 0.3333, 0.5, 0.4272], ["Si", 0.5, 0.8333, 0.4272], ["Si", 0.5, 0.3333, 0.4272], ["Si", 0.6667, 0.6667, 0.4272], ["Si", 0.8333, 0.0, 0.4272], ["Si", 0.6667, 0.1667, 0.4272], ["Si", 0.8333, 0.5, 0.4272], ["Si", 0.0, 0.8333, 0.4272], ["Si", 0.0, 0.3333, 0.4272], ["C", 1.0, 0.5, 0.4138], ["C", 0.1667, 0.8333, 0.4138], ["C", 0.0, 0.0, 0.4138], ["C", 0.1667, 0.3333, 0.4138], ["C", 0.3333, 0.6667, 0.4138], ["C", 0.3333, 0.1667, 0.4138], ["C", 0.5, 0.5, 0.4138], ["C", 0.6667, 0.8333, 0.4138], ["C", 0.5, 1.0, 0.4138], ["C", 0.6667, 0.3333, 0.4138], ["C", 0.8333, 0.6667, 0.4138], ["C", 0.8333, 0.1667, 0.4138], ["Si", 1.0, 0.5, 0.373], ["Si", 0.1667, 0.8333, 0.373], ["Si", 0.0, 0.0, 0.373], ["Si", 0.1667, 0.3333, 0.373], ["Si", 0.3333, 0.6667, 0.373], ["Si", 0.3333, 0.1667, 0.373], ["Si", 0.5, 0.5, 0.373], ["Si", 0.6667, 0.8333, 0.373], ["Si", 0.5, 1.0, 0.373], ["Si", 0.6667, 0.3333, 0.373], ["Si", 0.8333, 0.6667, 0.373], ["Si", 0.8333, 0.1667, 0.373], ["C", 0.1667, 0.6667, 0.3594], ["C", 0.3333, 0.0, 0.3594], ["C", 0.1667, 0.1667, 0.3594], ["C", 0.3333, 0.5, 0.3594], ["C", 0.5, 0.8333, 0.3594], ["C", 0.5, 0.3333, 0.3594], ["C", 0.6667, 0.6667, 0.3594], ["C", 0.8333, 0.0, 0.3594], ["C", 0.6667, 0.1667, 0.3594], ["C", 0.8333, 0.5, 0.3594], ["C", 0.0, 0.8333, 0.3594], ["C", 0.0, 0.3333, 0.3594], ["H", 0.1667, 0.6667, 0.3364], ["H", 0.3333, 0.0, 0.3364], ["H", 0.1667, 0.1667, 0.3364], ["H", 0.3333, 0.5, 0.3364], ["H", 0.5, 0.8333, 0.3364], ["H", 0.5, 0.3333, 0.3364], ["H", 0.6667, 0.6667, 0.3364], ["H", 0.8333, 0.0, 0.3364], ["H", 0.6667, 0.1667, 0.3364], ["H", 0.8333, 0.5, 0.3364], ["H", 0.0, 0.8333, 0.3364], ["H", 0.0, 0.3333, 0.3364], ["Si", 0.9986, 0.4995, 0.0013], ["Si", 0.1665, 0.8343, 0.0], ["Si", 0.9966, 0.9997, 0.9994], ["Si", 0.1668, 0.334, 0.0009], ["Si", 0.3288, 0.666, 0.9999], ["Si", 0.3297, 0.1655, 0.0008], ["Si", 0.4986, 0.4961, 0.9991], ["Si", 0.6626, 0.8325, 0.9984], ["Si", 0.4982, 0.0042, 0.9992], ["Si", 0.666, 0.3303, 0.0017], ["Si", 0.8298, 0.6624, 0.9992], ["Si", 0.832, 0.1651, 0.9994], ["C", 0.1642, 0.6669, 0.014], ["C", 0.3313, 0.0003, 0.0138], ["C", 0.1633, 0.1652, 0.0136], ["C", 0.334, 0.501, 0.0132], ["C", 0.4974, 0.8344, 0.0122], ["C", 0.4985, 0.3309, 0.0137], ["C", 0.665, 0.666, 0.0122], ["C", 0.8304, 0.9974, 0.0129], ["C", 0.6662, 0.1652, 0.0138], ["C", 0.8315, 0.4991, 0.0138], ["C", 0.997, 0.832, 0.0122], ["C", 0.999, 0.3327, 0.0136], ["Si", 0.1664, 0.6668, 0.0543], ["Si", 0.3331, 1.0, 0.0542], ["Si", 0.1657, 0.166, 0.0542], ["Si", 0.3338, 0.5005, 0.0539], ["Si", 0.4997, 0.8337, 0.0535], ["Si", 0.4996, 0.3328, 0.0542], ["Si", 0.6665, 0.6668, 0.0535], ["Si", 0.8327, 0.9992, 0.0538], ["Si", 0.6664, 0.1659, 0.0542], ["Si", 0.833, 0.5, 0.0544], ["Si", 0.9991, 0.833, 0.0537], ["Si", 0.9997, 0.333, 0.0542], ["C", 0.1667, 0.5, 0.0676], ["C", 0.3333, 0.8333, 0.0676], ["C", 0.1667, 1.0, 0.0676], ["C", 0.3333, 0.3333, 0.0676], ["C", 0.5, 0.6667, 0.0676], ["C", 0.5, 0.1667, 0.0676], ["C", 0.6667, 0.5, 0.0676], ["C", 0.8333, 0.8333, 0.0676], ["C", 0.6667, 1.0, 0.0676], ["C", 0.8333, 0.3333, 0.0676], ["C", 0.0, 0.6667, 0.0676], ["C", 0.0, 0.1667, 0.0676], ["Si", 0.1667, 0.5, 0.1084], ["Si", 0.3333, 0.8333, 0.1084], ["Si", 0.1667, 1.0, 0.1084], ["Si", 0.3333, 0.3333, 0.1084], ["Si", 0.5, 0.6667, 0.1084], ["Si", 0.5, 0.1667, 0.1084], ["Si", 0.6667, 0.5, 0.1084], ["Si", 0.8333, 0.8333, 0.1084], ["Si", 0.6667, 1.0, 0.1084], ["Si", 0.8333, 0.3333, 0.1084], ["Si", 0.0, 0.6667, 0.1084], ["Si", 0.0, 0.1667, 0.1084], ["C", 0.1667, 0.6667, 0.1219], ["C", 0.3333, 0.0, 0.1219], ["C", 0.1667, 0.1667, 0.1219], ["C", 0.3333, 0.5, 0.1219], ["C", 0.5, 0.8333, 0.1219], ["C", 0.5, 0.3333, 0.1219], ["C", 0.6667, 0.6667, 0.1219], ["C", 0.8333, 0.0, 0.1219], ["C", 0.6667, 0.1667, 0.1219], ["C", 0.8333, 0.5, 0.1219], ["C", 0.0, 0.8333, 0.1219], ["C", 0.0, 0.3333, 0.1219], ["Si", 0.1667, 0.6667, 0.1626], ["Si", 0.3333, 0.0, 0.1626], ["Si", 0.1667, 0.1667, 0.1626], ["Si", 0.3333, 0.5, 0.1626], ["Si", 0.5, 0.8333, 0.1626], ["Si", 0.5, 0.3333, 0.1626], ["Si", 0.6667, 0.6667, 0.1626], ["Si", 0.8333, 0.0, 0.1626], ["Si", 0.6667, 0.1667, 0.1626], ["Si", 0.8333, 0.5, 0.1626], ["Si", 0.0, 0.8333, 0.1626], ["Si", 0.0, 0.3333, 0.1626], ["C", 1.0, 0.5, 0.176], ["C", 0.1667, 0.8333, 0.176], ["C", 0.0, 0.0, 0.176], ["C", 0.1667, 0.3333, 0.176], ["C", 0.3333, 0.6667, 0.176], ["C", 0.3333, 0.1667, 0.176], ["C", 0.5, 0.5, 0.176], ["C", 0.6667, 0.8333, 0.176], ["C", 0.5, 1.0, 0.176], ["C", 0.6667, 0.3333, 0.176], ["C", 0.8333, 0.6667, 0.176], ["C", 0.8333, 0.1667, 0.176], ["Si", 1.0, 0.5, 0.2167], ["Si", 0.1667, 0.8333, 0.2167], ["Si", 0.0, 0.0, 0.2167], ["Si", 0.1667, 0.3333, 0.2167], ["Si", 0.3333, 0.6667, 0.2167], ["Si", 0.3333, 0.1667, 0.2167], ["Si", 0.5, 0.5, 0.2167], ["Si", 0.6667, 0.8333, 0.2167], ["Si", 0.5, 1.0, 0.2167], ["Si", 0.6667, 0.3333, 0.2167], ["Si", 0.8333, 0.6667, 0.2167], ["Si", 0.8333, 0.1667, 0.2167], ["C", 0.1667, 0.6667, 0.2303], ["C", 0.3333, 0.0, 0.2303], ["C", 0.1667, 0.1667, 0.2303], ["C", 0.3333, 0.5, 0.2303], ["C", 0.5, 0.8333, 0.2303], ["C", 0.5, 0.3333, 0.2303], ["C", 0.6667, 0.6667, 0.2303], ["C", 0.8333, 0.0, 0.2303], ["C", 0.6667, 0.1667, 0.2303], ["C", 0.8333, 0.5, 0.2303], ["C", 0.0, 0.8333, 0.2303], ["C", 0.0, 0.3333, 0.2303], ["H", 0.1667, 0.6667, 0.2533], ["H", 0.3333, 0.0, 0.2533], ["H", 0.1667, 0.1667, 0.2533], ["H", 0.3333, 0.5, 0.2533], ["H", 0.5, 0.8333, 0.2533], ["H", 0.5, 0.3333, 0.2533], ["H", 0.6667, 0.6667, 0.2533], ["H", 0.8333, 0.0, 0.2533], ["H", 0.6667, 0.1667, 0.2533], ["H", 0.8333, 0.5, 0.2533], ["H", 0.0, 0.8333, 0.2533], ["H", 0.0, 0.3333, 0.2533], ["O", 0.172, 0.3354, 0.9656], ["O", 0.2456, 0.6004, 0.7681], ["Y", 0.9981, 0.824, 0.9335], ["Sc", 0.8115, 0.5153, 0.6539], ["O", 0.5523, 0.922, 0.8447], ["O", 0.6168, 0.8441, 0.7914], ["Y", 0.8264, 0.9033, 0.7636], ["Y", 0.5235, 0.9987, 0.7097], ["Sc", 0.9208, 0.2494, 0.8861], ["Sc", 0.351, 0.4578, 0.6543], ["Sc", 0.601, 0.0775, 0.8724], ["O", 0.0293, 0.2148, 0.9165], ["Y", 0.6085, 0.7445, 0.8348], ["O", 0.8345, 0.8447, 0.6875], ["O", 0.8083, 0.8288, 0.9165], ["O", 0.6602, 0.8323, 0.9627], ["O", 0.6731, 0.3295, 0.9658], ["O", 0.1275, 0.7065, 0.9122], ["O", 0.1712, 0.8401, 0.9647], ["O", 0.6658, 0.4539, 0.9122], ["O", 0.6105, 0.3807, 0.7553], ["Sc", 0.8239, 0.4718, 0.9405], ["O", 0.7939, 0.2007, 0.8504], ["O", 0.0818, 0.789, 0.7362], ["Sc", 0.6692, 0.1699, 0.6497], ["Sc", 0.2167, 0.9876, 0.7527], ["Sc", 0.736, 0.5767, 0.7765], ["O", 0.1468, 0.0126, 0.9127], ["O", 0.9021, 0.1221, 0.7861], ["O", 0.1684, 0.4888, 0.6731], ["O", 0.3392, 0.3283, 0.6897], ["O", 0.3356, 0.176, 0.6244], ["O", 0.5038, 0.4856, 0.9643], ["Sc", 0.655, 0.6743, 0.7003], ["Y", 0.9588, 0.8148, 0.831], ["Sc", 0.7236, 0.2881, 0.766], ["O", 0.4961, 0.5025, 0.6253], ["O", 0.334, 0.6635, 0.6255], ["O", 0.0366, 0.5114, 0.7257], ["Sc", 0.4998, 0.8153, 0.6515], ["Y", 0.3917, 0.0832, 0.8102], ["Sc", 0.0442, 0.5778, 0.8794], ["O", 0.9979, 0.0031, 0.963], ["O", 0.6715, 0.8439, 0.6259], ["O", 0.6821, 0.5131, 0.6878], ["O", 0.7353, 0.0813, 0.9034], ["O", 0.2945, 0.8894, 0.7819], ["O", 0.8279, 0.6549, 0.6252], ["Y", 0.2935, 0.0917, 0.8783], ["Y", 0.2708, 0.5757, 0.7164], ["O", 0.5005, 0.9986, 0.6258], ["O", 0.9785, 0.178, 0.6791], ["Sc", 0.4171, 0.7958, 0.7738], ["O", 0.6595, 0.9907, 0.6731], ["O", 0.5218, 0.5588, 0.8669], ["O", 0.8315, 0.1582, 0.9648], ["O", 0.8362, 0.161, 0.6253], ["Y", 0.1424, 0.4756, 0.9366], ["Y", 0.5182, 0.3097, 0.7098], ["O", 0.6982, 0.6886, 0.743], ["Sc", 0.7383, 0.0603, 0.8161], ["O", 0.6804, 0.5845, 0.8184], ["O", 0.2651, 0.1508, 0.7844], ["O", 0.9155, 0.79, 0.7856], ["Y", 0.6611, 0.462, 0.8603], ["Y", 0.1227, 0.2341, 0.7711], ["Sc", 0.1352, 0.1731, 0.7019], ["O", 0.1777, 0.3427, 0.6249], ["O", 0.1541, 0.0035, 0.6874], ["O", 0.1348, 0.4464, 0.8741], ["Y", 0.6043, 0.6415, 0.931], ["Y", 0.3416, 0.8453, 0.9364], ["O", 0.1384, 0.3307, 0.7294], ["O", 0.3989, 0.0894, 0.7313], ["O", 0.4899, 0.0181, 0.9641], ["O", 0.994, 0.4979, 0.9657], ["Sc", 0.9318, 0.3156, 0.7084], ["O", 0.4566, 0.7989, 0.7331], ["O", 0.3396, 0.2917, 0.9053], ["O", 0.7408, 0.1971, 0.7294], ["O", 0.1934, 0.9671, 0.8403], ["O", 0.5095, 0.2164, 0.8531], ["O", 0.9192, 0.4178, 0.9072], ["O", 0.6158, 0.1336, 0.7952], ["O", 0.4709, 0.6452, 0.6807], ["Sc", 0.0668, 0.6259, 0.7604], ["O", 0.3231, 0.1697, 0.9652], ["O", 0.6819, 0.3364, 0.6252], ["O", 0.438, 0.0438, 0.9039], ["O", 0.1798, 0.8307, 0.625], ["Sc", 0.1653, 0.6694, 0.652], ["O", 0.52, 0.1587, 0.6779], ["Y", 0.3074, 0.0198, 0.6541], ["Sc", 0.0023, 0.8093, 0.6985], ["Sc", 0.8158, 0.0131, 0.9361], ["O", 0.9911, 0.001, 0.6259], ["O", 0.0041, 0.5029, 0.6251], ["Sc", 0.8449, 0.9801, 0.6541], ["O", 0.0018, 0.6643, 0.6735], ["O", 0.8243, 0.9101, 0.8365], ["O", 0.3749, 0.5966, 0.9151], ["O", 0.8439, 0.339, 0.6715], ["O", 0.8291, 0.6475, 0.9629], ["O", 0.9054, 0.6185, 0.8589], ["O", 0.8746, 0.4933, 0.779], ["Sc", 0.0106, 0.3331, 0.6469], ["Sc", 0.169, 0.1769, 0.9379], ["O", 0.0536, 0.05, 0.7417], ["Y", 0.497, 0.2358, 0.9353], ["Sc", 0.3286, 0.4578, 0.8851], ["O", 0.3106, 0.6643, 0.9648], ["O", 0.3398, 0.8295, 0.6757]]}, "definitions": "The barrier for holes is the channel's valence edge less the insulator's, and that for electrons is the insulator's conduction edge less the channel's. By our own rule, the glass's valence edge passes over one filled level for every 20 anions, which in oxides usually puts it 0.2 to 0.7 eV under the highest, and with nitrogen can put it further. Its conduction edge passes over up to as many empty levels that are spread over fewer than ten atoms.", "run_times": ["r²SCAN and HSE06 on the channel's crystal (8 atoms): 8 s on 16 vCPUs (Intel Xeon).", "melt, quench and vibrations of the glass with PET-MAD, 6 runs (100 atoms): 2,386 to 2,491 s each on 4 vCPUs (AMD EPYC).", "r²SCAN relaxation of the glass in the DFT code, 6 runs (100 atoms): 140 to 402 s each on 16 vCPUs (AMD EPYC, Intel Xeon).", "levels of the glass in the DFT code, once with HSE06 and twice with dielectric-dependent PBE0, 6 runs (100 atoms): 221 to 456 s each on 16 vCPUs (AMD EPYC, Intel Xeon).", "melt and quench of the insulator on the channel with PET-MAD, 10 runs (280 atoms): 610 to 1,450 s each on 16 vCPUs (AMD EPYC, Intel Xeon).", "r²SCAN relaxation of the stack in the DFT code, 10 runs (376 atoms): 204 to 791 s each on 16 vCPUs (AMD EPYC, Intel Xeon)."]}